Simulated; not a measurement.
{"formula": "FePd3", "space_group": "R-3m", "property": "magnetic moments under pressure", "method": {"name": "r²SCAN, from cells of slightly less and more volume with the shape and atoms relaxed, at 0 K", "program": "dft", "known_error": "In our tests of r²SCAN on three strongly magnetic metals, the net moment's fall with pressure was within 12% of the measured one in two of them, but three times too small in YFe₂, and in 29 crystals whose d ln m/d ln V was 1 or more, another meta-GGA found no magnetic order in half, and typically differed by a factor of two in the rest."}, "notes": ["The remaining notes are on the crystal's structure and ground state.", "r²SCAN puts the magnetic metals Cr, Fe and Co too low in energy beside many of their compounds, so one that has been made can seem unstable, most of all where that element is among its competing phases.", "r²SCAN can give a metal moments that are too large, or that the real one lacks, and can choose the wrong order."], "caution": "The crystal's structure or ground state is in some doubt; see the notes after the results.", "structure": {"cell": {"a": 2.755, "c": 26.262}, "sites": [["Fe", "3a", 0, 0, 0], ["Pd", "3b", 0, 0, 0.5], ["Pd", "6c", 0, 0, 0.2551]], "relaxed_in": "r²SCAN", "starting_structure": "a calculated one from the Alexandria database"}, "values": {"log_moment_slope_with_log_volume": 0.29, "hydrostatic_bulk_modulus_GPa": 177}, "measured": ["Measured on Pd3Fe (atomically ordered cubic (Cu3Au type), Pm-3m): bulk modulus 183 GPa (high-pressure powder neutron diffraction).", "Measured on Pd3Fe (atomically ordered cubic (Cu3Au type), Pm-3m): bulk modulus 188 GPa (single crystal, high-pressure single-crystal neutron diffraction)."], "ground_state": {"method": "r²SCAN", "program": "dft", "energy_above_hull_meV_per_atom": 64, "magnetic_order": "ferromagnetic"}, "notes_on_the_results": {"notes": ["With 2% less and more volume (steps of 0.02 in ln V), and the shape and atoms relaxed, in the same magnetic order, the pressure changes by +3.73 and −3.34 GPa, which is a bulk modulus of 177 GPa. Each 1% of volume changes a by 0.36% and c by 0.27%.", "The integral of the spin density's size, which is 1.11 μB per atom, changes by −0.58% when squeezed and by +0.58% when stretched, so d ln m/d ln V is 0.29. The net moment changes by −0.020 and +0.020 μB per formula unit.", "The remaining notes are on the crystal's structure and ground state.", "Another structure of this formula, one from the Materials Project in space group Pm-3m, lies 62 meV per atom below the crystal."]}, "run_times": {"this_property": ["r²SCAN relaxation in a fixed cell, 5 runs (4 atoms, 3,456 k-points, spin-polarised): from 17 s to 30 s (both of those: 3 steps) on 16 vCPUs, summing to 1.9 min."]}}